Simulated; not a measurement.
{"formula": "C20H14N2O8", "space_group": "P-1", "property": "spin–orbit splittings at the band edges", "method": {"name": "r²SCAN with spin–orbit coupling", "program": "dft", "known_error": "In our tests on 11 semiconductors with no atom heavier than tellurium, r²SCAN's split-off energies were typically 5% under the measured ones (in Carrier and Wei, arXiv:cond-mat/0403409), while its gaps are usually too narrow, and its spin splittings have had only one test against measurement (Sakano et al., arXiv:1205.3005)."}, "notes": ["The bands, and so the gap, were made self-consistent with spin–orbit coupling, with no atom moved.", "The crystal has an inversion, which with time reversal keeps every level twofold, so no band's spins are split.", "Coordinates of k are in the reciprocal axes of the conventional cell."], "caution": "The crystal's structure or ground state is in some doubt; see the notes after the results.", "structure": {"cell": {"a": 3.629, "b": 10.012, "c": 12.196, "alpha": 67.95, "beta": 83.53, "gamma": 84.18}, "sites": [["C", "2i", 0.034, 0.2123, 0.2861], ["C", "2i", 0.0462, 0.659, 0.321], ["C", "2i", 0.0966, 0.9774, 0.4589], ["C", "2i", 0.1134, 0.7295, 0.1888], ["C", "2i", 0.1142, 0.29, 0.1677], ["C", "2i", 0.1684, 0.0673, 0.3347], ["C", "2i", 0.2879, 0.5373, 0.3171], ["C", "2i", 0.3677, 0.6018, 0.1907], ["C", "2i", 0.3788, 0.0071, 0.2588], ["C", "2i", 0.4502, 0.0898, 0.1403], ["H", "2i", 0.015, 0.4016, 0.1253], ["H", "2i", 0.1345, 0.7344, 0.6615], ["H", "2i", 0.2092, 0.8664, 0.4832], ["H", "2i", 0.2754, 0.3869, 0.4774], ["H", "2i", 0.3796, 0.2961, 0.0092], ["H", "2i", 0.3846, 0.9501, 0.9219], ["H", "2i", 0.4926, 0.8962, 0.2929], ["O", "2i", 0.005, 0.8409, 0.1117], ["O", "2i", 0.1418, 0.3043, 0.6015], ["O", "2i", 0.4095, 0.4147, 0.3936], ["O", "2i", 0.4344, 0.4323, 0.8861], ["N", "2i", 0.3186, 0.2281, 0.0985]], "relaxed_in": "r²SCAN+rVV10", "starting_structure": "a measured one from the Crystallography Open Database"}, "values": {"r²SCAN_gap_without_the_coupling_eV": 1.17, "r²SCAN_gap_with_the_coupling_eV": 1.17, "valence_top_at": "near k = (0.47, −0.01, 0.46)", "conduction_bottom_at": "near k = (0.5, 0.17, 0.5)", "valence_spin_splitting_meV": 0, "valence_spin_splitting_coefficient_α_eV_Å": 0, "conduction_spin_splitting_meV": 0, "conduction_spin_splitting_coefficient_α_eV_Å": 0}, "ground_state": {"method": "r²SCAN+rVV10", "program": "dft", "energy_above_hull_meV_per_atom": 295, "magnetic_order": "none"}, "notes_on_the_results": {"notes": ["Without the coupling, neither edge is a threefold level that lies clear of the other bands, so no split-off energy is given.", "The remaining notes are on the crystal's structure and ground state.", "Its volume ends 6% smaller than in the measured structure from which it began. The calculation leaves out thermal and zero-point expansion.", "In our tests on crystals of molecules, so narrow a gap in r²SCAN+rVV10 was typically 25 to 40% narrower than HSE06's, which may itself be too narrow."]}, "run_times": {"this_property": ["r²SCAN single point, 2 runs (44 atoms): 5 s (32 k-points) and 15 s (108 k-points) on 16 vCPUs (AMD EPYC).", "r²SCAN single point with band energies, 2 runs (44 atoms, 32 k-points): 12 s (bands at 39 k-points) and 20 s (bands at 106 k-points) on 16 vCPUs (AMD EPYC).", "r²SCAN+SOC single point with band energies (44 atoms, 32 k-points, with a search for the band edges over many further k-points): 25 s on 16 vCPUs (AMD EPYC).", "Together these used 21 vCPU-minutes."]}}